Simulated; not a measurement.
{"formula": "CsUS3", "space_group": "P6_3/mmc", "property": "band gap", "method": {"name": "HSE06, without phonons or spin–orbit coupling", "program": "dft", "known_error": "We have no test on such magnets, and in our tests on four magnetic dioxides of actinides HSE06 missed the measured gap by 0.3 eV on average."}, "notes": ["Whether the gap is direct is judged in the zone of the magnetic cell, which is twice as large as the crystal's primitive cell and folds its bands.", "Spin–orbit coupling, which is left out, splits a partly filled f shell, and may change this gap markedly.", "The remaining notes are on the crystal's structure and ground state.", "A partly filled 5f shell has several states in r²SCAN, and a calculation can end in one that is up to 0.1 eV per atom above the lowest, with another gap and another ranking of the magnetic orders.", "The ground state's moments on uranium are the spins alone, without the orbital moments that spin–orbit coupling brings. The real moments on uranium, and their order, may be quite different, or they may vanish.", "r²SCAN puts the filled 5f levels of uranium too high and the empty ones too low, so the real gap may be much wider than r²SCAN's.", "r²SCAN+rVV10 can choose the wrong magnetic order, or give one to a crystal that really has none."], "values": {"band_gap_eV": 1.78, "gap_type": "indirect, but nearly direct", "least_direct_gap_eV": 1.8, "band_gap_with_spin_orbit_eV": null}, "structure": {"cell": {"a": 7.365, "c": 6.784}, "sites": [["Cs", "2c", "1/3", "2/3", 0.25], ["U", "2a", 0, 0, 0], ["S", "6h", 0.8424, 0.6848, 0.25]], "relaxed_in": "r²SCAN+rVV10", "starting_structure": "a calculated one from the Alexandria database"}, "ground_state": {"method": "r²SCAN+rVV10", "program": "dft", "energy_above_hull_meV_per_atom": 23, "band_gap_eV": 0.88, "band_gap_with_spin_orbit_eV": 0.76, "magnetic_order": "antiferromagnetic"}, "notes_on_the_results": {"notes": ["HSE06 with spin–orbit coupling isn't set up here for magnets. The change that the coupling makes in r²SCAN+rVV10 would leave a gap of 1.66 eV, but what it does to this partly filled shell there needn't hold in HSE06."]}, "run_times": {"this_property": ["HSE06 single point with band energies (20 atoms, 16 k-points, bands at 5 k-points, spin-polarised): 22 min on 16 vCPUs (Intel Xeon).", "HSE06 single point with band energies (20 atoms, 16 k-points, bands at 5 k-points, spin-polarised): 7.7 min on 32 vCPUs (Intel Xeon).", "PBEsol+U single point, 2 runs (20 atoms, 2×2×2 k-mesh, spin-polarised): 34 s to 2.8 min each on 4 vCPUs (Intel Xeon).", "PBEsol+U search for the lowest filling of the orbitals (20 atoms, 2×2×2 k-mesh, spin-polarised, light settings): 92 s on 4 vCPUs (Intel Xeon).", "Together these used 10 vCPU-hours."]}}